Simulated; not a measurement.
{"formula": "LiNdGeO4", "space_group": "Pbcn", "property": "electronic permittivity and Born charges", "method": {"name": "HSE06 perturbation theory, with the ions held, on the structure from r²SCAN", "program": "our DFT code", "known_error": "In our tests of HSE06 on 19 crystals without moments, the electronic permittivity was typically 2% from the measured one, and at worst 35% too low, but no tested crystal had 4f in the core."}, "notes": ["The indices and the reflectance, at normal incidence, hold well below the gap and above the vibrations, and the polarisability is by Clausius and Mossotti's relation. A single permittivity is a mean over directions, and the single index and the reflectance follow from the mean electronic permittivity. The principal indices are listed lowest first, and the birefringence is their spread.", "Tensors have x along a and y in the plane of a and b, and a Born tensor is that of the atom at its site's listed position, with a row for each direction of the field. An element's sites are numbered in the structure's order.", "The structure's stability wasn't tested in HSE06.", "The remaining notes are on the crystal's structure and ground state.", "Nd is calculated as trivalent, with its 4f electrons held in the core, so their moment and levels are left out. Its PAW file is pslibrary's, regenerated with an added f projector that was set by agreement with VASP.", "The gap in r²SCAN is usually too narrow, but the 4f levels that are left out, above all Pr's and Tb's, can really lie inside a wide gap, and make the real one narrower still."], "caution": "Some of these results are doubtful; see the notes after them.", "values": {"electronic_permittivity": 3.54, "refractive_index": 1.88, "principal_refractive_indices": [1.876, 1.879, 1.888], "birefringence": 0.012, "reflectance_below_the_gap": 0.094, "electronic_polarisability_Å3_per_formula_unit": 9.02, "electronic_permittivity_tensor": [[3.53, 0, 0], [0, 3.56, 0], [0, 0, 3.52]], "born_charges_e": [{"site": "Li", "mean": 1.06, "tensor": [[1.1, 0, -0.08], [0, 0.98, 0], [0.09, 0, 1.1]]}, {"site": "Nd", "mean": 3.98, "tensor": [[3.77, 0, 0.02], [0, 4.12, 0], [0.02, 0, 4.05]]}, {"site": "Ge", "mean": 3.43, "tensor": [[3.65, 0, 0.2], [0, 3.29, 0], [0.15, 0, 3.34]]}, {"site": "O1", "mean": -2.06, "tensor": [[-1.97, -0.09, 0.49], [-0.04, -2.14, -0.04], [0.46, -0.02, -2.08]]}, {"site": "O2", "mean": -2.17, "tensor": [[-2.29, -0.33, 0.5], [-0.43, -2.06, -0.03], [0.5, -0.14, -2.17]]}]}, "structure": {"cell": {"a": 5.105, "b": 11.95, "c": 5.403}, "sites": [["Li", "4c", 0, 0.2334, 0.25], ["Nd", "4c", 0, 0.887, 0.25], ["Ge", "4c", 0, 0.611, 0.25], ["O", "8d", 0.1755, 0.2973, 0.5473], ["O", "8d", 0.2506, 0.0431, 0.4136]], "relaxed_in": "r²SCAN", "starting_structure": "a measured one from the Crystallography Open Database"}, "ground_state": {"method": "r²SCAN", "program": "our DFT code", "energy_above_hull_meV_per_atom": 0, "magnetic_order_without_4f_moments": "none"}, "notes_on_the_results": {"notes": ["The field's k-mesh was a little too coarse. So HSE06's response is corrected by two thirds of the change that r²SCAN shows from that mesh to a converged one, since HSE06's electronic permittivity changed by about that share in our tests. Uncorrected, the mean electronic permittivity is 3.51."]}, "run_times": {"this_property": ["Our DFT code, HSE06 single point (28 atoms, 8 k-points): 47 s on 16 vCPUs (AMD EPYC).", "Our DFT code, HSE06 DFPT permittivity and Born charges with their ground state (28 atoms, 8 k-points): 7.4 min on 16 vCPUs (AMD EPYC).", "Our DFT code, r²SCAN DFPT permittivity and Born charges with their ground state, 2 runs (28 atoms): 57 s (8 k-points) and 3.1 min (36 k-points, 144-point k-mesh for the field's response in a reduced basis) on 16 vCPUs (AMD EPYC).", "Together these used 3.2 vCPU-hours."]}}